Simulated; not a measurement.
{"formula": "Fr2RbPuCl6", "space_group": "Fm-3m", "property": "effective masses", "method": {"name": "r²SCAN+rVV10 without spin–orbit coupling or phonons, as the bare bands' conductivity masses, averaged over each edge's carriers at 300 K", "program": "The DFT code and BoltzTraP2 26.3.1"}, "notes": ["The distance to the next band is the least at one k-point, among the states within 0.1 eV of the edge.", "The masses are averaged over magnetic domains.", "A density-of-states mass is that of one band with both spins which would hold as many carriers.", "The moments are held in their order, which a real crystal may have lost at 300 K. Another order, even of nearly the same energy, can halve or double a heavy mass.", "Values are capped at 50 mₑ. A heavier mass is only rough, and the interpolation's noise can make it far too light.", "In reality an actinide's 5f bands are much changed by spin–orbit coupling and by correlation, which are left out, so the figures for any edge that is made of them are only a rough guide.", "The remaining notes are on the crystal's structure and ground state.", "Nearly all the compounds of Fr from which the hull is built are copies of like elements' compounds, so a missing competing phase is likelier than usual.", "A partly filled 5f shell has several states in r²SCAN, and a calculation can end in one that is up to 0.1 eV per atom above the lowest, with another gap and another ranking of the magnetic orders.", "r²SCAN puts the filled 5f levels of plutonium too high and the empty ones too low, so the real gap may be much wider than r²SCAN's, as it was by 1.5 to 2 eV in our tests of three dioxides.", "With spin–orbit coupling a gap in r²SCAN+rVV10 is usually too narrow, so it needn't be nearer the real one than the gap without.", "r²SCAN+rVV10 can choose the wrong magnetic order, or give one to a crystal that really has none."], "caution": "Some of these results are doubtful; see the notes after them.", "structure": {"cell": {"a": 11.488}, "sites": [["Fr", "8c", 0.25, 0.25, 0.25], ["Rb", "4a", 0, 0, 0], ["Pu", "4b", 0.5, 0.5, 0.5], ["Cl", "24e", 0.2655, 0, 0]], "relaxed_in": "r²SCAN+rVV10", "starting_structure": "a guess, made by putting other elements into another crystal's structure, with its cell estimated from like compounds, by learned potentials and a fit to DFT's volumes"}, "values": {"electron_mass_mₑ": "over 50", "electron_density_of_states_mass_mₑ": 20, "effective_density_of_conduction_states_at_300_K_per_cm3": 2.2e+21, "conduction_bottom_at": "L", "distance_to_the_next_conduction_band_of_its_spin_eV": 0.0, "distance_to_the_conduction_bottom_of_the_other_spin_eV": 1.45, "hole_mass_mₑ": "over 50", "hole_density_of_states_mass_mₑ": 22, "effective_density_of_valence_states_at_300_K_per_cm3": 2.5e+21, "valence_top_at": "X", "distance_to_the_next_valence_band_of_its_spin_eV": 0.25, "distance_to_the_valence_top_of_the_other_spin_eV": 2.82}, "ground_state": {"method": "r²SCAN+rVV10", "program": "dft", "energy_above_hull_meV_per_atom": 30, "magnetic_order": "ferromagnetic", "kind_of_order_is_decided_in_this_method": false}, "notes_on_the_results": {"notes": ["Electrons, whose edge lies at L: 55 mₑ in all directions. Their density-of-states mass, that of one band with both spins which would hold as many carriers as all their valleys do, is 19.9 mₑ. At the edge's own wavevector, the next band of its spin lies 0.02 eV higher. Among the states within 0.1 eV of the edge, that vertical distance falls to zero. The other spin's edge lies about 1.45 eV higher.", "The valence band comes within 0.02 eV of its top at L too.", "Holes, whose edge lies at X: 8800 mₑ in all directions. Their band comes within 0.02 eV of that edge at L, where the gap counts as direct. Their density-of-states mass, that of one band with both spins which would hold as many carriers as all their valleys do, is 21.5 mₑ. At the edge's own wavevector, the next band of its spin lies 0.25 eV lower. Among the states within 0.1 eV of the edge, that vertical distance is no smaller. The other spin's edge lies about 2.82 eV lower.", "The gap of these bands, 1.17 eV, is well under HSE06's, 3.77, so their edges may be other states than the real ones, or have other shapes.", "The remaining notes are on the crystal's structure and ground state.", "The ground state's moments on plutonium are the spins alone, without the orbital moments that spin–orbit coupling brings. The real moments on plutonium, and their order, may be quite different, or they may vanish.", "The magnetic order is undecided, since the orders that were compared may have ended in different structures or states.", "A distortion to a lower symmetry strains the crystal by up to 0.3%, which is averaged out in the structure that is given."], "on_the_method": {"known_error": "We have no test on magnets or on bands as narrow as its electrons' and holes', whose masses depend strongly on the functional, and whose real carriers often hop as small polarons."}}, "run_times": {"this_property": ["r²SCAN+rVV10 single point with band energies, 5 runs (10 atoms, 5×5×5 k-mesh, spin-polarised): from 13 s (bands at 18 k-points) to 2.0 min (bands at 320 k-points) on 16 vCPUs, summing to 4.5 min.", "BoltzTraP2, band interpolation and Boltzmann transport (10 atoms, 5 bands, 46 irreducible k-points): 4 s on 4 vCPUs (AMD EPYC).", "Together these used 72 vCPU-minutes."]}}